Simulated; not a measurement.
{"formula": "Y2ZnSe4", "space_group": "Fd-3m", "property": "surface energy and band edges", "of": {"face": "(1 1 0)", "termination": "half a plane of YSe2, with YZnSe2 at 2.02 Å beneath it as cut"}, "method": {"name": "r²SCAN+rVV10 on a slab, with HSE06 for the band edges that are marked so", "program": "dft", "known_error": "In our tests on ten faces, ionisation energies were on average 0.4 eV off in HSE06 and 0.8 in r²SCAN, and up to 1.1 and 1.7 too low (MgO), and seven faces' affinities 0.3 and 0.4 eV off on average, and up to 0.9 and 1.2; the surface energy is untested."}, "notes": ["The band edges are the crystal's own, and leave out the face's states in the gap.", "The cut leaves half of one plane on each side, and a face that ends in a whole plane can have very different values.", "The cut breaks 8.7 Y–Se (2.84 Å) and 2.2 Zn–Se (2.49 Å) bonds per nm², for the two new faces together.", "The slab is bare and stoichiometric. A learned potential (PET-OMat) chose its cut and starting positions, from which r²SCAN+rVV10 relaxed it, with its middle held. A reconstruction may have been missed.", "The remaining notes are on the crystal's structure and ground state.", "A real form can lie above another if it is made at high pressure or temperature. DFT can also misrank two forms, as r²SCAN puts rutile above anatase, and hcp Co above bcc."], "caution": "Some of these results are doubtful; see the notes after them.", "structure": {"origin_choice": 2, "cell": {"a": 11.412}, "sites": [["Y", "16c", 0, 0, 0], ["Zn", "8b", 0.375, 0.375, 0.375], ["Se", "32e", 0.2492, 0.2492, 0.2492]], "relaxed_in": "r²SCAN+rVV10", "starting_structure": "a calculated one from the Materials Project", "slab": {"atoms": 70, "thickness_A": 20.2, "surface_cell": {"a": 8.07, "b": 11.41, "gamma": 90.0}}}, "values": {"surface_energy_J_per_m2": 0.93, "ionisation_energy_eV": 5.95, "electron_affinity_eV": 5.34, "ionisation_energy_hse06_eV": 6.24, "electron_affinity_hse06_eV": 5.18, "gap_at_face_eV": 0.26, "filled_surface_states_above_valence_top_eV": 0.36, "tensile_surface_stress_averaged_over_directions_N_per_m": -0.1, "outer_atoms_move_out_from_slab_middle_A": {"Se": {"least": -0.03, "greatest": 0.22}, "Y": -0.33}}, "ground_state": {"method": "r²SCAN+rVV10", "program": "dft", "energy_above_hull_meV_per_atom": 47, "magnetic_order": "none"}, "notes_on_the_results": {"notes": ["Another cut of this face, which the learned potential puts about as low or lower, wasn't calculated to the end or failed a check.", "The remaining notes are on the crystal's structure and ground state.", "Another structure of this formula, one built by analogy with a form of Y₂ZnS₄, in space group Pnma, lies 24 meV per atom below the crystal.", "At its size, the gap in r²SCAN+rVV10 is typically 20 to 40% too narrow, by our tests, and can be under half the real one."]}, "run_times": {"this_property": ["The learned potential PET-OMat, first guess at the structure, which DFT may not use (14 atoms): 9 s on 4 vCPUs (Intel Xeon).", "The learned potential PET-OMat, screening and relaxations of candidate slabs, 3 runs (at most 128 atoms): from 1.8 min (1 face) to 6.6 min (8 faces) on 16 vCPUs (AMD EPYC), summing to 10 min.", "r²SCAN+rVV10 single point, 22 runs: from 19 s (42 atoms, 4 k-points, cell with vacuum) to 6.1 min (84 atoms, 28 k-points, cell with vacuum) on 16 vCPUs (AMD EPYC), summing to 35 min.", "r²SCAN+rVV10 single point, 2 runs (14 atoms): 40 s (96 k-points) and 45 s (108 k-points) on 4 vCPUs (Intel Xeon).", "r²SCAN+rVV10 relaxation in a fixed cell, 6 runs (6 k-points, cell with vacuum): from 53 s (42 atoms, 6 steps) to 4.5 min (84 atoms, 10 steps) on 16 vCPUs (AMD EPYC), summing to 11 min.", "r²SCAN+rVV10 single point with band energies, 3 runs (bands at 14 k-points, cell with vacuum): from 2.5 min (70 atoms, 12 k-points) to 4.6 min (84 atoms, 8 k-points) on 16 vCPUs (AMD EPYC), summing to 9.7 min.", "r²SCAN+rVV10 single point with band energies (14 atoms, 4×4×4 k-mesh, bands at 1 k-point): 16 s on 4 vCPUs (Intel Xeon).", "HSE06 single point (14 atoms, 4×4×4 k-mesh): 30 s on 16 vCPUs (Intel Xeon).", "HSE06 single point, 3 runs (cell with vacuum): from 2.2 min (56 atoms, 2 k-points) to 3.0 min (56 atoms, 4 k-points) on 16 vCPUs (AMD EPYC), summing to 7.5 min.", "Together these used 20 vCPU-hours.", "These runs were for 6 cuts of its faces together."]}}